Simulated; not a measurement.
{"formula": "Ti2SbP", "space_group": "P6_3/mmc", "property": "core-level shift in X-ray photoemission", "of": {"line": "Ti 2p", "reference": "titanium, in space group 194"}, "method": {"name": "r²SCAN without spin–orbit coupling, with a core electron lifted to the Fermi level on one atom in a supercell of 72 atoms, and the valence electrons relaxed (ΔSCF). Our own script subtracts the reference crystal's result", "program": "VASP 6.6.1", "known_error": "In our tests on 43 lines of metals it missed the measured shifts by 0.3 eV on average, and Pd's and Pt's in intermetallics were about 0.6 too high."}, "notes": ["A positive shift is a higher binding energy than the reference's. The initial-state part is from the level's depth in the ground state, and the screening part is positive where the hole is screened less well than in the reference. Satellites, vibrations and surfaces are left out.", "The level's depth is from the crystal's own cell, and the screening part from two runs of the supercell with the same settings, with the hole and without. There the hole's atom is a species of its own, and the others may have softer PAW files.", "The reference was calculated at its measured structure."], "values": {"binding_energy_from_the_fermi_level_eV": 454.14, "binding_energy_shift_eV": 0.34, "initial_state_part_eV": 0.42, "screening_part_eV": -0.07, "counted_from": "the Fermi level", "reference_counted_from": "the Fermi level"}, "structure": {"cell": {"a": 3.64, "c": 12.565}, "sites": [["Ti", "4f", "1/3", "2/3", 0.6006], ["Sb", "2c", "1/3", "2/3", 0.25], ["P", "2a", 0, 0, 0]], "relaxed_in": "r²SCAN", "starting_structure": "a calculated one from the Materials Project"}, "ground_state": {"method": "r²SCAN", "program": "our DFT code", "energy_above_hull_meV_per_atom": 0, "magnetic_order": "none"}, "run_times": {"this_property": ["VASP, r²SCAN ground state with its core levels, 2 runs: 37 s (2 atoms, 6,776 k-points) and 1.8 min (8 atoms, 784 k-points) on 16 vCPUs.", "VASP, r²SCAN ΔSCF core-level binding energy from a ground state and a core-hole run, 2 runs: 8.3 min (36 atoms, 4×4×4 k-mesh) and 24 min (72 atoms, 3×3×3 k-mesh) on 16 vCPUs (AMD EPYC).", "Together these used 9.2 vCPU-hours.", "Its runs, timed or not, include those on its reference."]}}